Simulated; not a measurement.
{"film": "amorphous In–Ga oxide (In:Ga = 1:5)", "defect": "an oxygen vacancy", "method": "Plane-wave PAW DFT in VASP 6.6.1, with the potentials In_d, Ga_d_GW, Zn, O and H, at 450 eV, in a periodic amorphous cell of about 72 metal atoms, made self-consistent at the one k-point (¼, ¼, ¼). Each run begins with a rough one in PBEsol, which in a charged cell gives a BRMIX warning, as it starts from neutral atoms. Every run is a single point at a structure that r²SCAN relaxed in our DFT code, in a cell that a learned potential had quenched. A defect's structure is a minimum from a search about one site. It needn't be the lowest there, nor its charge the stable one. The cell has one defect for about 100 O, and a uniform background cancels any charge. Its O are matched to the perfect film's by the least movement, which also names any vacant site, and a distance from the defect is from the nearest of that site and its H. The O K edge is the absorption of X-rays by one O's 1s electron, in the dipole approximation, as the mean of three polarisations. The cell is made self-consistent, without spin, with a whole 1s electron or half of one taken from that O and from the cell, in the meta-GGA r²SCAN or LAK. With that density held, the empty levels are found at four special k-points. A line's energy is its level, plus the cost in total energy of the whole hole in the same functional, plus one constant for each method, which puts crystalline ZnO's highest peak at 537.6 eV, the median of seven published spectra, which span 1.1 eV. Lines are Gaussians, 1 eV wide at half height, and there are no vibrations or excitations of a second electron. Everything is for 528 to 548 eV. The edge is where the cross-section first reaches 0.25 Mb, the mean energy is weighted by it, and a peak is a maximum that stands out by 3% of the highest. An initial-state shift is the depth of r²SCAN's 1s level with no hole, less the mean in the perfect cell. For that, the levels of the half of the atoms that lie furthest from the defect are aligned with the perfect cell's. The O is the hydroxyl's, or at a vacancy the one within 4 Å whose level the vacancy changes most, up or down. It's compared with the O at the same site of the perfect film. A film's spectrum would be the mean over all its O. The initial-state shifts aren't corrected for the charged defect's periodic images or background. In, Ga and Zn count as bonded to O within 2.65, 2.35 and 2.5 Å, and to H within 2.45, 2.2 and 2.25, and H to O within 1.3.", "film's_making": "The film is modelled by 8 cubic, periodic and stoichiometric cells of 180 atoms, with no surface and no hydrogen of their own. A learned potential cooled each from a melt, at 10 K/ps from 1,900 to 700 K, at no pressure. r²SCAN relaxed the cells to zero pressure, though a cube keeps a shear stress of about 1 GPa, and aged them: it put a vacancy (neutral, and +2) or a proton at each O, or a hydride beside each metal atom, relaxed, undid that and relaxed again, and kept any form that was over 0.04 eV lower with no O–O or metal–metal bond. A wider search can still find lower ones. A sputtered or ALD film isn't made so, and its structure may differ.", "known_errors": "At three sites in r²SCAN with a whole hole, a 3×3×3 mesh in place of the four k-points changed the cross-section by 1% on average, and moved the edge and peaks by at most 0.1 eV, though a faint peak can come or go. No larger cell was tried, and no second code has repeated a spectrum.", "lab_check": "Six measured peaks of crystalline β-Ga₂O₃, In₂O₃ and Mg(OH)₂ were compared with our nearest ones. On the scale that we had fixed beforehand, from the highest peaks of ZnO and MgO, r²SCAN's with a whole hole were 1.0 eV off on average, or 30% of the peaks' spacing, which misses our bar of 15%. That matched different peaks of MgO, so after seeing the spectra we set the scale here on ZnO alone. On it the miss is 0.5 eV (15%) with a whole hole in either functional, which is no fresh test. Half a hole does as well on the oxides, but gives no separate first peak in the hydroxide. The heights weren't checked, and we found no measured spectrum of a film like these or of a defect.", "series": "O K edges: oxygen vacancies in amorphous In–Ga oxide (In:Ga = 1:5)", "cell": {"name": "cell 3, site 161, from a later search", "atoms_with_no_defect": "In12 Ga60 O108", "side_Å": 13.06, "film's_density_g/cm³": 5.5}, "charge": "+2", "metals_about_the_vacant_site_in_the_perfect_film": "InGa2", "atoms_within_4_Å_of_the_defect_or_described_below,_by_their_numbers_in_this_cell,_xyz_in_Å": "the vacant site: 0.00 0.00 0.00; O 91: -1.65 -0.38 -0.84; In 10: 0.06 -1.81 -0.67; Ga 70: -1.14 1.38 -0.92; O 132: -0.66 2.04 0.72; O 168: 2.17 0.92 -0.09; O 117: -0.93 -1.95 1.13; Ga 46: 1.13 1.90 1.32; Ga 21: 1.78 0.60 -1.88; O 109: 0.20 1.49 -2.21; O 129: 0.89 0.28 2.66; O 131: 1.25 -1.14 -2.37; O 85: 2.16 -1.95 -0.12; In 7: -2.94 -1.06 0.92; O 112: -2.27 0.33 2.41; Ga 31: -0.77 -0.26 3.30; O 157: -2.61 2.42 -1.39; Ga 33: -2.36 -1.30 -2.85; O 82: -0.12 -3.84 -1.07", "about_this_form": ["The perfect film here is a lower form of the cell, to which the search for this defect led.", "The film doesn't go back once this defect is undone, so its changes include a lasting rearrangement."], "O": "atom 157", "is": "the most changed O within 4 Å", "neighbours_(and_how_many_O_each_metal_has)": "Ga at 1.86 Å (4 O), Ga at 1.90 Å (4 O), Ga at 1.92 Å (4 O)", "from_the_defect_Å": 3.82, "in_the_perfect_film": "Ga at 1.82 Å (4 O), Ga at 1.89 Å (5 O), Ga at 2.04 Å (5 O)", "moved_from_there_Å": 0.24, "initial-state_shift_in_r²SCAN_eV": 0.9, "of_which_the_change_from_the_perfect_film_eV": 0.98, "absorption_in_the_perfect_film": {"cross-section_in_Mb_at_every_0.5_eV_from_528_eV": {"r²SCAN, whole hole": "0.00 0.00 0.00 0.00 0.00 0.00 0.01 0.03 0.08 0.18 0.33 0.57 0.89 1.24 1.33 1.06 0.85 0.82 0.77 0.69 0.70 0.73 0.68 0.58 0.52 0.54 0.63 0.68 0.61 0.58 0.60 0.54 0.42 0.33 0.32 0.34 0.33 0.28 0.24 0.23 0.26", "r²SCAN, half a hole": "0.00 0.00 0.00 0.00 0.00 0.00 0.02 0.05 0.10 0.17 0.27 0.43 0.69 1.03 1.22 1.18 1.02 0.97 0.94 0.84 0.87 0.93 0.87 0.72 0.61 0.66 0.80 0.82 0.75 0.77 0.77 0.69 0.54 0.46 0.47 0.47 0.39 0.31 0.27 0.29 0.31", "LAK, whole hole": "0.00 0.00 0.00 0.00 0.00 0.00 0.01 0.03 0.09 0.19 0.33 0.57 0.88 1.22 1.30 1.04 0.85 0.80 0.73 0.66 0.66 0.69 0.65 0.56 0.49 0.50 0.58 0.65 0.59 0.55 0.56 0.52 0.42 0.34 0.32 0.34 0.32 0.27 0.23 0.23 0.26"}, "peaks_in_eV_(and_Mb)": {"r²SCAN, whole hole": "534.8 (1.35), 538.5 (0.73), 541.4 (0.68)", "r²SCAN, half a hole": "535.1 (1.23), 538.5 (0.93), 541.3 (0.83)", "LAK, whole hole": "534.8 (1.32), 538.5 (0.69), 541.5 (0.65)"}, "edge_eV": {"r²SCAN, whole hole": 532.75, "r²SCAN, half a hole": 532.9, "LAK, whole hole": 532.74}, "mean_energy_eV": {"r²SCAN, whole hole": 538.81, "r²SCAN, half a hole": 539.26, "LAK, whole hole": 538.78}}, "absorption_with_the_defect": {"cross-section_in_Mb_at_every_0.5_eV_from_528_eV": {"r²SCAN, whole hole": "0.00 0.00 0.00 0.00 0.00 0.00 0.00 0.00 0.01 0.04 0.12 0.29 0.53 0.90 1.23 1.40 1.39 1.32 1.18 0.94 0.80 0.83 0.90 0.85 0.67 0.58 0.54 0.47 0.43 0.38 0.31 0.27 0.26 0.25 0.23 0.24 0.27 0.29 0.29 0.28 0.26", "r²SCAN, half a hole": "0.00 0.00 0.00 0.00 0.00 0.00 0.00 0.00 0.02 0.06 0.13 0.22 0.36 0.56 0.86 1.15 1.29 1.43 1.43 1.25 1.09 1.09 1.19 1.09 0.98 0.94 0.81 0.68 0.62 0.51 0.42 0.38 0.34 0.31 0.29 0.31 0.34 0.35 0.34 0.30 0.30", "LAK, whole hole": "0.00 0.00 0.00 0.00 0.00 0.00 0.00 0.00 0.01 0.04 0.13 0.29 0.54 0.89 1.18 1.35 1.37 1.31 1.15 0.90 0.77 0.79 0.85 0.80 0.64 0.56 0.54 0.47 0.42 0.37 0.31 0.27 0.26 0.24 0.23 0.23 0.26 0.29 0.28 0.27 0.25"}, "peaks_in_eV_(and_Mb)": {"r²SCAN, whole hole": "535.7 (1.41), 539.1 (0.91)", "r²SCAN, half a hole": "536.7 (1.46), 539.0 (1.19), 546.6 (0.35)", "LAK, whole hole": "535.8 (1.38), 539.1 (0.85)"}, "edge_eV": {"r²SCAN, whole hole": 533.41, "r²SCAN, half a hole": 533.64, "LAK, whole hole": 533.38}, "mean_energy_eV": {"r²SCAN, whole hole": 538.64, "r²SCAN, half a hole": 539.19, "LAK, whole hole": 538.63}}, "change_from_the_perfect_film_eV": {"edge": {"r²SCAN, whole hole": 0.65, "r²SCAN, half a hole": 0.73, "LAK, whole hole": 0.64}, "mean energy": {"r²SCAN, whole hole": -0.16, "r²SCAN, half a hole": -0.07, "LAK, whole hole": -0.15}}, "run_times": ["r²SCAN ground state, with core levels and field gradients, in VASP, 2 runs (179 to 180 atoms): 482 to 781 s each on 16 vCPUs (AMD EPYC, Intel Xeon).", "r²SCAN single point with a core hole, and its absorption at that density, in VASP, 2 runs (179 to 180 atoms): 1,802 to 2,496 s each on 16 vCPUs (AMD EPYC, Intel Xeon).", "r²SCAN single point with half a core hole, and its absorption at that density, in VASP, 2 runs (179 to 180 atoms): 1,661 to 2,402 s each on 16 vCPUs (AMD EPYC).", "LAK single point with a core hole, and its absorption at that density, in VASP, 2 runs (179 to 180 atoms): 2,359 to 2,879 s each on 16 vCPUs (AMD EPYC, Intel Xeon).", "LAK ground state, with core levels and field gradients, in VASP, 2 runs (179 to 180 atoms): 559 to 656 s each on 16 vCPUs (AMD EPYC, Intel Xeon)."]}